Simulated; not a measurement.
{"formula": "Ti5CrRh4", "space_group": "P4/mmm", "property": "magnetocrystalline anisotropy and orbital moments", "method": {"name": "r²SCAN with spin–orbit coupling, in the projected form, by second variation, summed by tetrahedra", "program": "dft", "known_error": "On 20 ferromagnetic metals in our tests, given their measured structures and orders, it had the measured easy direction for 16 and the anisotropy constant within a factor of two for 10, but another order can reverse its sign. r²SCAN has no unique form for spins that can tilt. On 60 random magnets with small cells, in the DFT code but with smearing, older PAW data and coarser k-meshes, the spin–orbit part in its multicollinear form, which we trust less, differed from the projected form's by a median of 21%, and had the other sign for 6. In the projected form, second variation came within 10% of self-consistent runs for 56 of the 58 of those that had both."}, "notes": ["The anisotropy is for 0 K, and includes the dipolar energy. We haven't tested the orbital moments against measurements.", "An element's sites are numbered as they come in the structure.", "The remaining notes are on the crystal's structure and ground state.", "r²SCAN puts the magnetic metals Cr, Fe and Co too low in energy beside many of their compounds, so one that has been made can seem unstable, most of all where that element is among its competing phases.", "r²SCAN can give a metal moments that are too large, or that the real one lacks, and can choose the wrong order."], "caution": "The crystal's structure or ground state is in some doubt; see the notes after the results.", "structure": {"cell": {"a": 3.094, "c": 15.201}, "sites": [["Ti", "1a", 0, 0, 0], ["Ti", "2g", 0, 0, 0.201], ["Ti", "2g", 0, 0, 0.4053], ["Cr", "1d", 0.5, 0.5, 0.5], ["Rh", "2h", 0.5, 0.5, 0.1004], ["Rh", "2h", 0.5, 0.5, 0.2979]], "relaxed_in": "r²SCAN", "starting_structure": "a calculated one from the Alexandria database"}, "values": {"anisotropy_constant_MJ_per_m3": -0.035, "anisotropy_energy_meV_per_magnetic_atom": -0.031, "easy_plane_at_right_angles_to": "c", "direction_is_clear_of_the_k_point_error": true, "orbital_moments_μB": {"spins along c": {"Ti3": -0.001, "Cr": -0.003}, "spins along a": {"Ti3": -0.004, "Cr": -0.002}}}, "ground_state": {"method": "r²SCAN", "program": "dft", "energy_above_hull_meV_per_atom": 35, "magnetic_order": "antiferromagnetic", "kind_of_order_is_decided_in_this_method": false}, "notes_on_the_results": {"notes": ["In the calculated order, spins are parallel out to 13.84 Å, and opposed in all of the Cr–Cr pairs at 15.20 Å and in none at 15.47 Å. The real crystal's pattern can be another.", "Spin–orbit coupling is added to the collinear state by second variation. In r²SCAN the spin moments within atomic spheres are Ti3 ±0.33, Cr ±1.27 μB. The magnetic atoms are taken to be those of Cr.", "The spins lie in the plane at right angles to c. Along c they cost 0.0315 meV per magnetic atom more, so K = −0.0346 MJ/m³, to within about 0.0068 from the k-points and how they are summed.", "In meV per magnetic atom, the energy along a less that along c is made of −0.0334 from spin–orbit coupling in second variation with smearing, +0.0115 from removing the smearing and −0.0096 from the dipolar fields between the atoms (without a sample's shape). Half the change in each element's spin–orbit energy is Ti −0.0098, Cr −0.0137, Rh −0.0107. That splits what two elements cause together equally between them, and would add up to the first part if second order were exact.", "Orbital moments are means over a site's atoms, projected on orthogonalised (Löwdin) atomic orbitals, in second variation, and positive where parallel to the atom's spin.", "The dipolar part is summed over the spin density of the run without spin–orbit coupling. It leaves out each atom's field on itself, taking an atom to be all the points that lie nearest to it. With touching spheres as the atoms, it would be −0.0092 meV per magnetic atom, in place of −0.0096.", "In its projected form, r²SCAN sees the spin density only along the direction that is being tested, so a tilt of the spins away from that direction has no exchange field.", "The finest k-mesh has 1,296 points. The directions' energies are summed on it by tetrahedra, which have no smearing but converge more slowly with the k-mesh. The density, the spin and orbital moments and the elements' shares have a Gaussian smearing of 0.1 eV. The PAW data and the cutoff, of 528 eV, are the defaults of the DFT code.", "The remaining notes are on the crystal's structure and ground state.", "The magnetic order is undecided, since the lowest states are too close to rank with confidence."]}, "run_times": {"this_property": ["r²SCAN single point (20 atoms, 162 k-points, spin-polarised): 39 s on 8 vCPUs (Intel Xeon).", "NumPy and SciPy, dipolar sum over the spin density: 8 s on 8 vCPUs (Intel Xeon).", "r²SCAN single point with force-theorem magnetic anisotropy, continued from the converged state, 2 runs (20 atoms, 162 k-points, spin-polarised): 1.8 min and 5.5 min (1,296-point k-mesh for the non-self-consistent bands) on 8 vCPUs (Intel Xeon).", "Together these used 64 vCPU-minutes."]}}